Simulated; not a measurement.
{"formula": "BaTiO3", "space_group": "Amm2", "property": "lattice thermal conductivity", "of": {"temperature_K": 300}, "method": {"name": "harmonic phonons by finite displacements in r²SCAN", "program": "Our DFT code for the forces and phonopy 4.13 for the interpolation, with our own scripts for the force constants and sums", "known_error": "In our tests of r²SCAN, 11 of 136 crystals with a measured structure had an imaginary mode, and in 7 crystals whose lowest mode was at 20i to 73i cm⁻¹, VASP's lay within 9 cm⁻¹ of it."}, "notes": ["The remaining notes are on the crystal's structure and ground state.", "The gap in r²SCAN is typically 20 to 30% too narrow, by our tests."], "caution": "Some of these results are doubtful; see the notes after them.", "structure": {"cell": {"a": 3.963, "b": 5.716, "c": 5.749}, "sites": [["Ba", "2a", 0, 0, 0], ["Ti", "2b", 0.5, 0, 0.4844], ["O", "2a", 0, 0, 0.5181], ["O", "4e", 0.5, 0.243, 0.2713]], "relaxed_in": "r²SCAN", "starting_structure": "a measured one from the Crystallography Open Database"}, "values": {"conductivity_W_per_m_K": null}, "ground_state": {"method": "r²SCAN", "program": "our DFT code", "energy_above_hull_meV_per_atom": 0, "magnetic_order": "none"}, "notes_on_the_results": {"notes": ["No conductivity was calculated, since the Boltzmann equation needs every phonon to be real.", "There are imaginary modes at 2 of the 12 wavevectors that were calculated. The lowest calculated mode is 74i cm⁻¹ at Γ. It has 53% of its kinetic energy on O and 47% on Ti, and moves the atoms mostly along a. O moves furthest. So the crystal would distort at 0 K, unless zero-point motion prevents it. Heat can make such a structure stable, which harmonic phonons can't show."]}, "run_times": {"this_property": ["Our DFT code, r²SCAN single point, 44 runs: from 8 s (5 atoms, 256 k-points) to 18 s (10 atoms, 128 k-points) on 4 vCPUs (AMD EPYC), summing to 10 min.", "Our DFT code, r²SCAN single point, 49 runs (20 atoms, 64 k-points): 7 to 28 s each on 16 vCPUs, summing to 9.4 min.", "Our DFT code, r²SCAN DFPT permittivity and Born charges with their ground state (5 atoms, 128 k-points, 128-point k-mesh for the density and further k-points of its own for the field's response): 10 s on 4 vCPUs (AMD EPYC).", "phonopy, phonon spectrum and thermal properties from given force constants (5 atoms): 2 s on 4 vCPUs (Intel Xeon).", "phonopy, phonon density of states from given force constants (5 atoms): 2 s on 4 vCPUs (Intel Xeon).", "Together these used 3.2 vCPU-hours."]}}